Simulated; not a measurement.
{"formula": "AgTi2S4", "space_group": "C2/m", "property": "Bader charges", "method": {"name": "r²SCAN, with Bader's analysis of the density", "program": "our DFT code", "known_error": "In our tests on over 100 crystals, our DFT code's and VASP's mean charges of an element differed by 0.01 e in the median, and by about 0.3 e at most, in perchlorates, where our DFT code's match a calculation with all the electrons."}, "notes": ["A Bader charge is not an oxidation state: in a salt it's usually smaller, and in an alloy it also counts how the atoms share the space.", "Our own script averages the atoms' charges, and gives any maximum of the density on a bond between two like atoms of a non-metal or metalloid to those atoms.", "Electrons between the atoms, as in an electride, count as an atom's unless the density has a maximum there."], "caution": "The crystal's structure or ground state is in some doubt; see the notes after the results.", "values": {"mean_charges_e": {"Ag": 0.55, "Ti": 1.79, "S": -1.03}, "mean_basin_volumes_Å3": {"Ag": 18.0, "Ti": 9.0, "S": 24.4}}, "structure": {"cell": {"a": 14.133, "b": 3.461, "c": 5.975, "beta": 113.88}, "sites": [["Ag", "2a", 0, 0, 0], ["Ti", "4i", 0.2515, 0, 0.2448], ["S", "4i", 0.1385, 0, 0.8068], ["S", "4i", 0.3585, 0, 0.6853]], "relaxed_in": "r²SCAN", "starting_structure": "a calculated one from the Alexandria database"}, "ground_state": {"method": "r²SCAN", "program": "our DFT code", "energy_above_hull_meV_per_atom": 19, "magnetic_order": "ferromagnetic", "kind_of_order_is_decided_in_this_method": false}, "notes_on_the_results": {"notes": ["The remaining notes are on the crystal's structure and ground state.", "The magnetic order is undecided, since the lowest states are too close to rank with confidence. DFT often gives a metal weak moments that the real one lacks, so this one's may not be real."]}, "run_times": {"this_property": ["Our DFT code, r²SCAN single point with Bader charges (7 atoms, 784 k-points, spin-polarised): 43 s on 16 vCPUs (AMD EPYC)."]}}